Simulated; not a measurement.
{"material": "amorphous SiO₂/largely crystalline HfO₂ with an oxide layer of 75% B and 25% Nb", "family": "dipole layers between amorphous silica and largely crystalline hafnia", "design": {"dopant": "Nb", "codopant": "B", "share": 75}, "added_cations_1e14_per_cm2": {"B": 5.44, "Nb": 1.81}, "method": "Learned potentials made this structure. NEP89 quenched the two films, and PET-MAD relaxed them, and then, with every mass set to 25 u, melted the middle of the stack at 5000 K, held it at 3200 K for 4.5 ps, cooled it to 1400 K in 9 ps and then to 100 K, and relaxed it. r²SCAN at 500 eV (PAW, Γ point, dipole correction) then relaxed it for up to 12 steps, towards 0.12 eV/Å. Atoms tagged 0 stayed where the potentials put them, and those tagged 2 moved as one body. The undoped stacks' and crystalline oxides' values were calculated beforehand in the DFT code, with the same PAW files. A threshold shift is the vacuum step of a blank, which is the same stack with a layer of HfO₂, less this stack's.", "check_against_measurements": "This method missed its check: for six elements, differences between mean shifts were 0.32 V off, where 0.25 was allowed and predicting no change gives 0.44. That supports a large change's direction, and not its size. The other quantities are unchecked. No measured shift was compared for B. No measured shift was compared for Nb.", "limits": "There is no silicon channel, gate metal or fixed charge, and the layer was put at the interface by hand. The potentials have no explicit long-range electrostatics. PET-MAD's energies favour large dipoles more than r²SCAN's do, so it probably exaggerates differences between layers. The slab's free faces can set its gap. The melt's height is fixed by an assumed volume for each oxide, which the added thickness mostly repeats.", "note": "This is one small glass. Its step scatters from glass to glass by 0.6 to 1.2 V, depending on the layer, so only the mean of many is a prediction. A state's shares are as the DFT code divides it among the atoms, and another division would give other shares.", "zero_of_the_shifts": "The blank only adds HfO₂ to HfO₂, which should shift nothing, yet its vacuum step lies 0.26 ± 0.05 V from that of the stack with no layer, for an unknown cause. So the zero of these shifts is unsure by about that much, and those from the blank were mostly more negative than the measured ones. This layer's mean shift is negative from the blank and positive from the stack with no layer, so the calculation doesn't show which way it moves a threshold.", "threshold_shift_of_all_cells_V": {"mean": -0.099, "standard_error": 0.079, "cells": 126, "mean_from_the_stack_with_no_layer": 0.168}, "r2SCAN": {"vacuum_step_hafnia_less_silica_eV": -1.073, "slab_gap_eV": 3.45, "highest_filled_state_shares": {"O": 0.95, "Si": 0.0, "Hf": 0.04, "B": 0.01, "Nb": 0.0}, "lowest_empty_state_shares": {"O": 0.33, "Si": 0.02, "Hf": 0.02, "B": 0.0, "Nb": 0.63}, "threshold_shift_V": -0.428, "largest_force_left_eV_per_angstrom": 0.092, "dopants": {"B": {"effective_coordination_number": 2.98, "oxygen_bond_angstrom": 1.368, "share_of_its_oxygens_on_Si": 0.44, "share_of_its_oxygens_on_Hf": 0.56}, "Nb": {"effective_coordination_number": 3.96, "oxygen_bond_angstrom": 1.865, "share_of_its_oxygens_on_Si": 0.38, "share_of_its_oxygens_on_Hf": 0.62}}, "Si_O_Si_bridges": 42, "oxygens_on_one_Si": 12, "O_O_bonds": 0}, "structure_from_the_learned_potentials": {"cell_angstrom": [10.5, 10.5, 29.0], "elements": "O Si O O O O Si O O O Si O O O Si O O Si O Si O Si O O O Si O Si Si O Si Si O O O O Si O O O O O Si O O O O O Si Si Si Si O O O O O O O O Si O O Si Si Si O O Si O Si O O Hf O Hf Hf Hf Hf O Hf O Hf Hf O O Hf O Hf O Hf O Hf O O Hf O O O Hf O Hf O O O O O O O O O O Hf O O O O O O O O O O O Hf Hf Hf O Hf O O Hf O O O O Hf O Hf O Hf O O O B O O B Nb O O O O B O O O B B Nb O B O O O O", "tags": "0101000010011010010001010111010000100011110111101101010110111110100100111122112212211212121122221111122122211221212221111222122111121211122221211111111111111111111111", "positions_angstrom": [[2.121, 7.28, 5.259], [6.267, 8.621, 9.971], [10.264, 1.556, 7.994], [0.665, 4.899, 13.814], [2.691, 8.242, 7.749], [8.355, 8.876, 6.814], [4.831, 10.38, 6.143], [0.05, 10.174, 6.034], [6.189, 3.098, 13.2], [6.27, 8.581, 8.382], [0.687, 0.964, 6.771], [2.795, 8.944, 11.397], [1.067, 2.292, 10.098], [10.127, 7.461, 5.63], [9.719, 8.481, 13.468], [0.096, 8.623, 8.046], [5.405, 4.219, 6.409], [6.219, 5.708, 9.962], [1.073, 3.748, 7.599], [0.381, 2.865, 8.754], [3.674, 9.359, 5.565], [9.012, 4.65, 10.505], [3.021, 3.514, 5.736], [7.658, 9.163, 10.612], [0.8, 4.905, 5.275], [1.114, 5.142, 12.232], [6.962, 5.648, 13.144], [1.612, 4.977, 15.157], [0.868, 6.426, 5.843], [2.125, 6.394, 12.13], [1.425, 3.586, 6.024], [3.498, 0.993, 8.366], [4.831, 1.484, 5.669], [4.603, 10.494, 7.735], [7.222, 0.97, 11.956], [6.742, 6.724, 6.652], [9.913, 8.779, 6.584], [4.023, 2.496, 7.968], [3.258, 0.703, 9.919], [2.002, 3.847, 11.854], [8.67, 4.074, 15.367], [0.486, 8.263, 12.484], [6.857, 8.356, 6.896], [5.902, 7.17, 10.553], [10.143, 8.791, 15.007], [9.636, 3.764, 9.32], [8.179, 3.849, 11.655], [1.055, 6.288, 7.462], [1.665, 7.811, 11.479], [6.749, 4.308, 12.296], [1.317, 7.613, 8.352], [7.597, 9.894, 12.052], [0.813, 2.128, 5.621], [9.006, 9.771, 12.812], [2.126, 0.716, 7.513], [4.132, 0.427, 12.446], [1.957, 1.158, 12.283], [6.137, 9.443, 5.9], [7.865, 5.604, 9.806], [1.308, 7.429, 9.942], [3.786, 10.164, 11.045], [10.404, 2.624, 12.684], [10.283, 5.334, 11.306], [5.452, 5.758, 7.022], [6.892, 1.661, 13.391], [3.242, 7.932, 6.231], [4.287, 6.706, 6.416], [5.16, 9.649, 10.462], [4.372, 2.923, 6.425], [5.309, 5.519, 8.629], [1.195, 2.445, 11.705], [5.749, 4.614, 11.059], [4.395, 1.886, 19.515], [7.383, 5.093, 16.592], [2.616, 3.388, 21.72], [4.366, 4.802, 22.206], [4.612, 5.632, 18.263], [9.796, 2.827, 19.715], [4.366, 10.049, 22.219], [6.12, 5.914, 21.925], [6.273, 8.242, 19.532], [9.615, 3.384, 21.724], [0.866, 4.799, 22.206], [2.528, 7.9, 19.772], [3.482, 4.17, 17.158], [2.616, 0.662, 21.923], [9.413, 5.915, 19.299], [4.365, 8.675, 23.691], [9.815, 9.074, 19.355], [7.862, 3.426, 23.678], [1.961, 0.62, 15.692], [4.598, 4.632, 20.022], [9.617, 2.133, 23.307], [2.615, 8.636, 21.736], [4.362, 3.43, 23.676], [0.867, 10.048, 22.219], [6.022, 0.681, 14.314], [6.301, 4.096, 18.047], [8.848, 6.054, 17.451], [1.544, 4.135, 18.203], [4.194, 7.213, 16.592], [7.868, 4.8, 22.209], [0.866, 6.234, 23.736], [7.82, 10.037, 20.015], [4.367, 0.991, 23.736], [6.113, 3.39, 21.722], [6.114, 8.637, 21.736], [0.59, 4.733, 20.062], [8.138, 4.576, 20.12], [0.867, 0.99, 23.737], [0.869, 3.428, 23.676], [9.515, 0.785, 19.023], [2.616, 7.381, 23.315], [3.971, 9.755, 20.085], [7.872, 6.234, 23.739], [9.616, 0.657, 21.928], [6.118, 0.662, 21.925], [1.019, 3.847, 16.132], [1.338, 2.394, 19.279], [2.333, 9.211, 15.306], [9.954, 3.902, 18.134], [9.617, 5.912, 21.921], [9.614, 8.633, 21.734], [4.366, 6.235, 23.735], [5.89, 3.078, 19.682], [7.865, 10.047, 22.221], [6.116, 2.138, 23.306], [7.694, 1.973, 19.685], [2.79, 0.767, 19.362], [8.247, 7.604, 19.628], [3.093, 1.458, 14.346], [2.617, 2.138, 23.305], [6.032, 9.348, 17.999], [2.615, 5.914, 21.92], [0.444, 7.403, 19.584], [1.091, 9.927, 20.093], [6.269, 8.264, 16.363], [7.866, 0.988, 23.741], [9.618, 7.38, 23.315], [0.866, 8.675, 23.691], [6.118, 7.383, 23.316], [2.341, 8.844, 18.038], [7.862, 8.674, 23.692], [4.486, 7.235, 19.632], [3.094, 1.056, 13.063], [9.943, 9.029, 17.367], [3.184, 4.715, 14.835], [4.058, 4.508, 15.9], [2.492, 7.817, 16.499], [7.227, 6.684, 15.222], [2.684, 0.968, 17.404], [6.331, 6.738, 17.866], [8.002, 9.144, 15.985], [5.843, 9.837, 14.065], [0.153, 1.434, 15.422], [8.314, 1.822, 14.161], [6.456, 9.199, 12.996], [7.641, 6.538, 13.917], [8.237, 0.746, 19.503], [9.807, 2.83, 14.539], [2.49, 6.07, 18.493], [9.332, 8.986, 16.14], [5.17, 9.1, 14.959], [5.345, 4.845, 15.872], [8.722, 7.194, 13.393], [1.38, 6.438, 15.819]]}, "structure_after_r2SCAN": {"cell_angstrom": [10.5, 10.5, 29.0], "elements": "O Si O O O O Si O O O Si O O O Si O O Si O Si O Si O O O Si O Si Si O Si Si O O O O Si O O O O O Si O O O O O Si Si Si Si O O O O O O O O Si O O Si Si Si O O Si O Si O O Hf O Hf Hf Hf Hf O Hf O Hf Hf O O Hf O Hf O Hf O Hf O O Hf O O O Hf O Hf O O O O O O O O O O Hf O O O O O O O O O O O Hf Hf Hf O Hf O O Hf O O O O Hf O Hf O Hf O O O B O O B Nb O O O O B O O O B B Nb O B O O O O", "tags": "0101000010011010010001010111010000100011110111101101010110111110100100111122112212211212121122221111122122211221212221111222122111121211122221211111111111111111111111", "positions_angstrom": [[2.121, 7.28, 5.259], [6.334, 8.662, 9.97], [10.264, 1.556, 7.994], [0.845, 4.9, 13.787], [2.691, 8.242, 7.749], [8.355, 8.876, 6.814], [4.831, 10.38, 6.143], [0.05, 10.174, 6.034], [6.3, 3.198, 13.233], [6.27, 8.581, 8.382], [0.687, 0.964, 6.771], [2.894, 8.974, 11.392], [1.112, 2.28, 10.064], [10.127, 7.461, 5.63], [9.821, 8.581, 13.412], [0.096, 8.623, 8.046], [5.405, 4.219, 6.409], [6.254, 5.734, 9.948], [1.073, 3.748, 7.599], [0.381, 2.865, 8.754], [3.674, 9.359, 5.565], [9.065, 4.702, 10.508], [3.021, 3.514, 5.736], [7.723, 9.25, 10.575], [0.8, 4.905, 5.275], [1.206, 5.182, 12.184], [7.039, 5.776, 13.112], [1.83, 4.996, 15.111], [0.868, 6.426, 5.843], [2.198, 6.449, 12.118], [1.425, 3.586, 6.024], [3.498, 0.993, 8.366], [4.831, 1.484, 5.669], [4.603, 10.494, 7.735], [7.33, 1.085, 11.932], [6.742, 6.724, 6.652], [9.913, 8.779, 6.584], [4.023, 2.496, 7.968], [3.294, 0.718, 9.92], [2.091, 3.91, 11.731], [8.886, 4.178, 15.302], [0.578, 8.356, 12.43], [6.857, 8.356, 6.896], [5.99, 7.204, 10.545], [10.299, 8.865, 14.935], [9.666, 3.772, 9.347], [8.246, 3.937, 11.681], [1.055, 6.288, 7.462], [1.75, 7.86, 11.457], [6.817, 4.41, 12.312], [1.317, 7.613, 8.352], [7.691, 10.004, 12.008], [0.813, 2.128, 5.621], [9.106, 9.871, 12.758], [2.126, 0.716, 7.513], [4.238, 0.481, 12.432], [2.085, 1.254, 12.274], [6.137, 9.443, 5.9], [7.902, 5.614, 9.769], [1.357, 7.459, 9.938], [3.866, 10.205, 11.046], [10.509, 2.693, 12.629], [10.351, 5.389, 11.29], [5.452, 5.758, 7.022], [7.039, 1.775, 13.383], [3.242, 7.932, 6.231], [4.287, 6.706, 6.416], [5.233, 9.692, 10.453], [4.372, 2.923, 6.425], [5.309, 5.519, 8.629], [1.29, 2.497, 11.654], [5.802, 4.666, 11.076], [4.685, 1.904, 19.437], [7.607, 5.181, 16.549], [2.912, 3.381, 21.67], [4.663, 4.795, 22.156], [4.862, 5.657, 18.213], [10.058, 2.854, 19.662], [4.662, 10.042, 22.17], [6.417, 5.907, 21.876], [6.523, 8.262, 19.493], [9.911, 3.377, 21.674], [1.162, 4.792, 22.156], [2.792, 7.907, 19.728], [3.716, 4.194, 17.103], [2.912, 0.655, 21.874], [9.684, 5.938, 19.252], [4.661, 8.668, 23.641], [10.086, 9.092, 19.307], [8.158, 3.42, 23.629], [2.121, 0.694, 15.669], [4.89, 4.642, 19.968], [9.913, 2.126, 23.258], [2.912, 8.629, 21.686], [4.659, 3.423, 23.627], [1.163, 10.04, 22.17], [6.169, 0.788, 14.299], [6.574, 4.133, 17.989], [9.1, 6.076, 17.412], [1.815, 4.134, 18.167], [4.412, 7.272, 16.524], [8.164, 4.793, 22.16], [1.162, 6.227, 23.687], [8.117, 10.058, 19.973], [4.663, 0.984, 23.686], [6.409, 3.382, 21.672], [6.41, 8.63, 21.686], [0.859, 4.736, 20.011], [8.425, 4.575, 20.069], [1.163, 0.983, 23.688], [1.165, 3.421, 23.627], [9.806, 0.799, 18.968], [2.913, 7.374, 23.265], [4.264, 9.776, 20.044], [8.168, 6.226, 23.69], [9.912, 0.65, 21.878], [6.414, 0.655, 21.876], [1.265, 3.84, 16.072], [1.614, 2.401, 19.251], [2.507, 9.289, 15.266], [10.248, 3.925, 18.078], [9.914, 5.905, 21.872], [9.91, 8.626, 21.685], [4.662, 6.228, 23.685], [6.18, 3.099, 19.616], [8.161, 10.04, 22.172], [6.413, 2.131, 23.257], [7.973, 1.985, 19.628], [3.08, 0.78, 19.311], [8.516, 7.623, 19.575], [3.237, 1.554, 14.329], [2.913, 2.131, 23.256], [6.263, 9.405, 17.995], [2.911, 5.907, 21.871], [0.707, 7.42, 19.517], [1.382, 9.921, 20.048], [6.467, 8.352, 16.341], [8.163, 0.981, 23.691], [9.914, 7.373, 23.265], [1.163, 8.668, 23.641], [6.414, 7.376, 23.267], [2.622, 8.866, 18.0], [8.158, 8.667, 23.643], [4.747, 7.25, 19.586], [3.22, 1.139, 13.049], [10.211, 9.057, 17.306], [3.403, 4.748, 14.778], [4.279, 4.557, 15.846], [2.712, 7.876, 16.433], [7.417, 6.78, 15.192], [2.911, 1.0, 17.352], [6.568, 6.793, 17.811], [8.211, 9.221, 16.001], [5.985, 9.949, 14.055], [0.301, 1.483, 15.392], [8.463, 1.922, 14.141], [6.567, 9.31, 12.969], [7.765, 6.641, 13.871], [8.532, 0.766, 19.453], [9.99, 2.9, 14.505], [2.752, 6.081, 18.468], [9.543, 9.044, 16.106], [5.346, 9.207, 14.971], [5.557, 4.928, 15.841], [8.827, 7.297, 13.314], [1.613, 6.457, 15.776]]}, "run_times": ["melt and quench of 2 cells with the learned potential PET-MAD, 64 runs (166 atoms): 2,622 to 7,358 s each on 4 vCPUs (AMD EPYC, Intel Xeon).", "r²SCAN relaxation, 128 runs (166 atoms): 108 to 1,376 s each on 16 vCPUs (AMD EPYC, Intel Xeon).", "HSE06 single point, 4 runs (166 atoms): 600 to 848 s each on 16 vCPUs (AMD EPYC, Intel Xeon)."]}